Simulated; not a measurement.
{"material": "GaN with Ca on 16.7% of the cation sites and Ti on 16.7% of the cation sites, as a (0001) film at 0% biaxial strain", "series": ["GaN with 8 X on cation sites and 8 Ti on cation sites, in a cell of 48 formula units, as a film at 0% strain: the element X changes", "GaN with n Ca on cation sites and n Ti on cation sites, in a cell of 48 formula units, as a film at 0% strain: the number n changes", "GaN with 8 Ca on cation sites and 8 X on cation sites, in a cell of 48 formula units, as a film at 0% strain: the element X changes", "GaN with 8 Ca on cation sites and 8 Ti on cation sites, in a cell of 48 formula units, as a film: the strain changes"], "method": "Plane-wave PAW DFT in our DFT code, with static nuclei, in a neutral periodic cell of 48 formula units, Ga32Ca8Ti8N48. Structures were searched with the learned potential PET-MAD, which also proposed the steps, and relaxed on r²SCAN+rVV10's forces at the k-point (¼, ¼, ¼). Values in r²SCAN, PBEsol and LDA are each relaxed again in that functional, on its own lattice, and HSE06's are single points on the r²SCAN+rVV10 structures. Energies, gaps and charges are taken on four k-points that include Γ, after a search for lower electronic states, which also tries spin in the main method, and in the others if the gap is narrow. A gap is between the last filled and the first empty level there, a defect's included. The smooth cutoff is centred at 570 eV, or 510 eV in HSE06. The film is a bulk cell with no surfaces, whose plane is held at this strain from the same composition's stress-free wurtzite phase (positive is tensile). Its height is free. The cations are in one fixed quasi-random arrangement. Coordinations are Hoppe's effective ones, with their weighted bond lengths. The dopants' and vacancies' sites aren't searched again in the reversed state, so it can differ in energy. Uniform reversal is a climbing elastic band on which the columns of atoms along c are held in step. The atoms are otherwise free. A barrier is its top over the starting state. That top wasn't tested for a second unstable direction, so a lower way may lie beside it. The polarisation is half the charge that a reversal moves along c, by Berry phases. Those phases, and the images' and the reversed state's energies, are at (¼, ¼, ¼). The steepest slope is the field along c at which the band's own path would run downhill throughout. Nothing is relaxed in a field, so it only estimates the intrinsic coercive field. Real films switch by nuclei and moving walls, at lower fields. The free path holds no atoms, and its barrier depends on the cell's size. It was searched with PET-MAD, on which its way between the saddles rests. The other methods have only the saddle that is highest in the main one.", "known_errors": ["The checks against measurements give mean differences, for r²SCAN+rVV10 unless another method is named. Our marks were set beforehand. A value's is in brackets, and changes between compositions or stresses have to be within 50% of their size, with 80% going the right way.", "The polarisation, against the remanent one of AlScN, AlBN, AlYN, AlGdN, GaScN and ZnMgO films: 7% off on 15 values (mark 10%); the changes are 37% off; 6 of 6 go the right way. This met our marks.", "The steepest slope of a uniform reversal's energy against its polarisation, in stress-free cells, against alloy films' coercive fields: 4.0 times as large on 9 values (mark 50%). This missed our marks. In clamped AlScN it's 6 times. Films switch by nuclei and moving walls.", "That slope's relative changes, against those of coercive fields: the changes are 39% off; 12 of 14 go the right way. This met our marks.", "Barriers have no measured values. Other dopants weren't checked, nor the effects of vacancies.", "VASP's r²SCAN+rVV10 differs by 1% on 6 barriers (of 228 meV per formula unit on average).", "In undoped crystals, on 24 barriers (of 409 meV per formula unit on average), the differences from the RPA are 3% for r²SCAN+rVV10, 4% for r²SCAN, 8% for PBEsol, 4% for LDA and 2% for HSE06.", "The free path is searched twice, the second time harder, and the lower sound one is kept. ", "Our DFT code warns that the Berry phases' mesh is coarse, but 2×2×4 k-points changed 7 polarisations by 0.2% at most.", "Another quasi-random arrangement of the dopants changed 12 uniform barriers by 4% on average, and 19 meV per formula unit at most."], "starting_state": {"r²SCAN+rVV10": {"a_A": 3.3, "c_A": 5.244, "c_over_a": 1.589, "mean_u": 0.3836, "least_and_most_buckling_of_a_column_A": [0.26, 0.74], "volume_per_cation_site_A3": 24.72, "by_element": {"Ga": {"coordination": 3.9, "bond_A": 1.955, "bader_charge_e": 1.64}, "Ca": {"coordination": 4.0, "bond_A": 2.279, "bader_charge_e": 1.45}, "Ti": {"coordination": 3.9, "bond_A": 1.926, "bader_charge_e": 2.02}, "N": {"coordination": 3.5, "bond_A": 1.962, "bader_charge_e": -1.67}}, "mean_stress_in_the_plane_GPa": 0.0}, "gap_eV": {"r²SCAN+rVV10": 1.74, "HSE06": 2.61}}, "uniform_reversal": {"by the layered hexagonal structure": {"motion": "Each buckled layer flattens, and buckles the other way.", "barrier_meV_per_formula_unit": {"r²SCAN+rVV10": 380.1, "r²SCAN": 382.7, "PBEsol": 354.8, "LDA": 364.0, "HSE06": 394.0}, "polarisation_uC_per_cm2": {"r²SCAN+rVV10": 120.4, "r²SCAN": 120.1, "PBEsol": 120.4, "LDA": 122.5}, "steepest_slope_as_a_field_there_and_back_MV_per_cm": {"r²SCAN+rVV10": [29.2, 28.4], "r²SCAN": [30.3, 29.1], "PBEsol": [27.3, 26.6], "LDA": [28.4, 27.5]}, "reversed_state's_energy_meV_per_formula_unit": {"r²SCAN+rVV10": 0.4, "r²SCAN": 1.0, "PBEsol": 0.3, "LDA": -0.2}, "r²SCAN+rVV10": {"anions'_mean_travel_against_the_cations_A": 1.223, "effective_charge_of_an_anion_over_that_travel_e": -3.04, "images": {"charge_switched_uC_per_cm2": [0.0, 2.0, 7.8, 21.4, 46.0, 79.6, 119.1, 157.9, 191.2, 216.5, 231.5, 238.3, 240.9], "energy_meV_per_formula_unit": [0.0, 5.3, 28.6, 85.9, 195.2, 322.2, 380.0, 325.0, 202.6, 92.9, 32.6, 6.6, 0.4], "largest_force_left_eV_per_A": 0.08}}, "top": {"r²SCAN+rVV10": {"a_A": 3.3, "c_A": 4.893, "c_over_a": 1.483, "mean_u": 0.4999, "least_and_most_buckling_of_a_column_A": [-0.02, 0.01], "volume_per_cation_site_A3": 23.07, "by_element": {"Ga": {"coordination": 3.2, "bond_A": 1.877, "bader_charge_e": 1.66}, "Ca": {"coordination": 4.3, "bond_A": 2.219, "bader_charge_e": 1.41}, "Ti": {"coordination": 3.7, "bond_A": 1.908, "bader_charge_e": 2.04}, "N": {"coordination": 3.0, "bond_A": 1.9, "bader_charge_e": -1.68}}, "mean_stress_in_the_plane_GPa": -18.1}, "gap_eV": {"r²SCAN+rVV10": 1.46, "HSE06": 2.29}}}}, "lowest_free_path_found": {"search": "PET-MAD relaxed 10 paths, towards 1 reversed state. The one that was kept, by its r²SCAN+rVV10 top, began as the route by the layered hexagonal structure, taken by single columns. It has 19 high summits in PET-MAD, of which r²SCAN+rVV10 refined 1.", "barrier_meV_per_formula_unit": {"r²SCAN+rVV10": 72.6, "r²SCAN": 69.8, "PBEsol": 66.8, "LDA": 71.2, "HSE06": 68.9}, "r²SCAN+rVV10": {"barrier_eV_per_cell": 3.48, "barrier_over_the_lowest_uniform_one": 0.19, "columns_at_the_top": {"under a fifth of the way": 7, "on their way": 2, "over four fifths of the way": 15}}, "top": {"r²SCAN+rVV10": {"a_A": 3.3, "c_A": 5.279, "c_over_a": 1.6, "mean_u": 0.5397, "least_and_most_buckling_of_a_column_A": [-0.77, 0.72], "volume_per_cation_site_A3": 24.88, "by_element": {"Ga": {"coordination": 3.9, "bond_A": 1.952, "bader_charge_e": 1.64}, "Ca": {"coordination": 3.9, "bond_A": 2.281, "bader_charge_e": 1.46}, "Ti": {"coordination": 3.9, "bond_A": 1.918, "bader_charge_e": 2.02}, "N": {"coordination": 3.5, "bond_A": 1.957, "bader_charge_e": -1.67}}, "mean_stress_in_the_plane_GPa": -1.5}, "gap_eV": {"r²SCAN+rVV10": 1.59, "HSE06": 2.43}}}, "changes": {"from": "GaN with Ca on 16.7% of the cation sites and Ti on 16.7% of the cation sites, stress-free", "the barrier to uniform reversal by the layered hexagonal structure, in meV per formula unit": {"r²SCAN+rVV10": 109.8, "r²SCAN": 101.2, "PBEsol": 108.6, "LDA": 117.8, "HSE06": 109.4, "methods_agree_on_the_sign": "yes"}, "the barrier on the lowest free path found, in meV per formula unit": {"r²SCAN+rVV10": 1.2, "r²SCAN": 1.0, "PBEsol": 1.2, "LDA": 1.5, "HSE06": 1.7, "methods_agree_on_the_sign": "too close to tell"}, "the polarisation that reverses by the layered hexagonal structure, in μC/cm²": {"r²SCAN+rVV10": -0.2, "r²SCAN": -0.1, "PBEsol": -0.1, "LDA": -0.1, "methods_agree_on_the_sign": "too close to tell"}}, "r²SCAN+rVV10_structure_at_the_top_by_the_layered_hexagonal_structure": {"cell_A": [[9.899, 0.0, 0.0], [0.0, 11.43, 0.0], [0.0, 0.0, 9.787]], "fractional_positions": {"Ga": "0.0131 0.0171 0.9763; 0.1724 0.2560 0.9748; 0.0040 0.1601 0.2360; 0.9915 0.9995 0.4636; 0.1679 0.2537 0.4636; 0.9993 0.1713 0.7029; 0.1524 0.4225 0.7094; 0.9855 0.6766 0.2165; 0.1664 0.9139 0.2181; 0.9915 0.5012 0.4588; 0.9840 0.6651 0.7233; 0.1595 0.9145 0.7245; 0.3357 0.1567 0.2302; 0.4989 0.4077 0.2311; 0.5019 0.2502 0.4912; 0.3260 0.5049 0.9566; 0.5036 0.7281 0.9594; 0.5124 0.9126 0.2169; 0.5185 0.7459 0.4846; 0.5211 0.9101 0.7263; 0.8453 0.2492 0.9747; 0.6628 0.1724 0.2248; 0.6752 0.0010 0.4643; 0.8327 0.2469 0.4658; 0.6741 0.1670 0.7237; 0.8429 0.4109 0.7206; 0.6618 0.4828 0.9603; 0.8332 0.9263 0.1905; 0.6723 0.4962 0.4851; 0.8236 0.7584 0.4672; 0.6900 0.6634 0.7281; 0.8431 0.9275 0.7478", "Ca": "0.1726 0.4182 0.2201; 0.3452 0.9848 0.9722; 0.3389 0.9857 0.4704; 0.3215 0.1524 0.7153; 0.4968 0.4223 0.7173; 0.3357 0.6907 0.7157; 0.6607 0.0206 0.9721; 0.8104 0.7613 0.9680", "Ti": "0.9957 0.5005 0.9824; 0.1564 0.7473 0.9655; 0.1503 0.7461 0.4775; 0.4963 0.2565 0.9587; 0.3384 0.6717 0.2320; 0.3292 0.5050 0.4806; 0.8280 0.4109 0.2189; 0.6637 0.6574 0.2199", "N": "0.0019 0.9968 0.2235; 0.1692 0.2312 0.2363; 0.9987 0.1654 0.4684; 0.1580 0.4262 0.4574; 0.0081 0.0089 0.7161; 0.1468 0.2659 0.7009; 0.0105 0.1783 0.9703; 0.1655 0.4222 0.9732; 0.9760 0.5128 0.1963; 0.1589 0.7448 0.2217; 0.9834 0.6636 0.4627; 0.1389 0.8988 0.4605; 0.9933 0.5041 0.7425; 0.1344 0.7545 0.7208; 0.0014 0.6608 0.9755; 0.1470 0.9032 0.9816; 0.3375 0.9891 0.2204; 0.4932 0.2483 0.2036; 0.3372 0.1802 0.4703; 0.5027 0.4176 0.4781; 0.3399 0.9543 0.7201; 0.5135 0.2382 0.7506; 0.3318 0.1774 0.9754; 0.4851 0.4224 0.9695; 0.3601 0.5161 0.2550; 0.5048 0.7450 0.2306; 0.3345 0.6793 0.4636; 0.5310 0.9018 0.4528; 0.3062 0.5069 0.6799; 0.5387 0.7479 0.7155; 0.3279 0.6652 0.9862; 0.5277 0.8798 0.9896; 0.6710 0.0076 0.2230; 0.8399 0.2458 0.2276; 0.6647 0.1698 0.4562; 0.8349 0.4128 0.4528; 0.6762 0.0050 0.7138; 0.8342 0.2506 0.7134; 0.6708 0.2077 0.9933; 0.8322 0.4142 0.9873; 0.6645 0.4849 0.2287; 0.8213 0.7590 0.2167; 0.6736 0.6559 0.4409; 0.8344 0.9182 0.4730; 0.6939 0.5051 0.7168; 0.8355 0.7606 0.7182; 0.6489 0.6359 0.0061; 0.8537 0.9434 0.9648"}}, "run_times": ["one route's r²SCAN+rVV10 relaxations and elastic bands in our DFT code, with starts and steps from PET-MAD (96 atoms): 1,363 s on 8 vCPUs (AMD EPYC 9755).", "a search for paths with PET-MAD, and its r²SCAN+rVV10 saddles in our DFT code, 2 runs (96 atoms): 2,008 to 4,463 s each on 16 vCPUs (Intel Xeon 6975P-C).", "r²SCAN+rVV10 single points in our DFT code, with a search for lower electronic states and Bader charges (96 atoms): 719 s on 8 vCPUs (AMD EPYC 9755).", "the phases, bands and saddle relaxed again in r²SCAN, in our DFT code, with steps from PET-MAD (96 atoms): 895 s on 8 vCPUs (AMD EPYC 9755).", "r²SCAN single points in our DFT code, with a search for lower electronic states (96 atoms): 405 s on 8 vCPUs (AMD EPYC 9755).", "the phases, bands and saddle relaxed again in PBEsol, in our DFT code, with steps from PET-MAD (96 atoms): 542 s on 8 vCPUs (AMD EPYC 9755).", "PBEsol single points in our DFT code, with a search for lower electronic states (96 atoms): 83 s on 8 vCPUs (AMD EPYC 9755).", "the phases, bands and saddle relaxed again in LDA, in our DFT code, with steps from PET-MAD (96 atoms): 739 s on 8 vCPUs (AMD EPYC 9755).", "LDA single points in our DFT code, with a search for lower electronic states (96 atoms): 90 s on 8 vCPUs (AMD EPYC 9755).", "HSE06 single points in our DFT code, with a search for lower electronic states (96 atoms): 33 s on one H100.", "r²SCAN+rVV10 single points in our DFT code, with a search for lower electronic states and Berry phases (96 atoms): 755 s on 8 vCPUs (AMD EPYC 9755).", "r²SCAN single points in our DFT code, with a search for lower electronic states and Berry phases (96 atoms): 615 s on 8 vCPUs (AMD EPYC 9755).", "PBEsol single points in our DFT code, with a search for lower electronic states and Berry phases (96 atoms): 222 s on 8 vCPUs (AMD EPYC 9755).", "LDA single points in our DFT code, with a search for lower electronic states and Berry phases (96 atoms): 165 s on 8 vCPUs (AMD EPYC 9755)."]}